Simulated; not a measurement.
{"material": "amorphous Zn₀.₆Y₀.₄O₁.₂ on AlGaAs₂", "family": "amorphous insulators on silicon, germanium and other cubic channels", "design": {"channel": "AlGaAs2", "host": "Zn", "guest": "Y", "share": 0.4, "nitrogen": 0}, "what": "band alignment of amorphous Zn₀.₆Y₀.₄O₁.₂ and AlGaAs₂(001), as the mean of 10 stacks", "method": "A stack is periodic, with two abrupt interfaces on AlGaAs₂(001), and has no native oxide, interlayer, hydrogen or fixed charge. Both of the channel's faces end in Al and Ga. The insulator has just enough extra anions to take the electrons of the faces' cut bonds. The channel is an unstrained, ordered cell of eight atoms, and not a random alloy. The insulator was melted and quenched between the faces by the learned potential PET-MAD, with every mass set to 25 u, under restraints that keep the channel whole, its back bonds free of anions, the anions apart and the film unpolarised. Then r²SCAN relaxed it for up to about eight steps at one k-point, with the channel's inner planes held, and lined up the two sides by the potentials at their atoms. The insulator's edges are medians over 6 cells of the glass alone, which PET-MAD quenched and r²SCAN relaxed. They are from PBE0 with 1/ε∞ of exact exchange, in one snapshot of PET-MAD's zero-point and 300 K vibrations. The channel's edges are HSE06's at r²SCAN's lattice, with the valence edge raised as spin–orbit coupling raises r²SCAN's. The code is our DFT code, but for the channel's lattice and spin–orbit shift and the glass's ε∞, which are VASP's. The optical permittivity is from r²SCAN in VASP.", "check_against_measurements": {"summary": "This method failed its check, against internal photoemission from one group on 12 channels and photoemission from seven groups on silicon. Between channels, a change in the insulator's conduction edge over the channel's valence edge was 0.68 eV off (root mean square), where 0.5 was allowed and predicting no change gives 0.70. A change of insulator was 0.69 eV off for electrons, against 0.64, and 0.87 for holes, against 0.92. Without silica, both were about twice as far off as predicting no change. Against internal photoemission, the conduction edges of insulators other than silica lay 0.5 eV too low on silicon, on average, and 0.5 eV too high on germanium. Barriers for holes were 0.7 eV too high on average, and Al₂O₃'s and HfO₂'s on silicon 0.9 to 2.3 eV too high. Nine of the alloy channels weren't compared, SiGe among them. The channel's gap, which the barrier for electrons subtracts, is unchecked, as are the density, the permittivity and the bonds.", "properties": {}}, "caveats": ["The potential feels no long-range field, and it sets where the ions near the interface end up, and so the interface's dipole. Melting eight pairs again in r²SCAN moved their mean barriers by up to 0.7 eV, and the standard errors leave that out.", "A stack has a gap if r²SCAN gives it over 0.3 eV at its one k-point. The others are averaged in, and the mean is unsound if they are the majority.", "By our own rule, a cell is partly crystallised if its cations' strongest Bragg peak is over half a perfect crystal's. Glassy ones have 0.15 to 0.4 of it, and some lie between.", "The hybrid's gaps of these glasses can miss those of real films by about 2 eV either way. Silica's is 9.9 eV against a measured 8.9 (Afanas'ev and Stesmans, 2000)."], "percent_of_stacks_with_a_gap": 100.0, "channel_gap_ev": 1.736, "values": {"electron_barrier_ev": -0.25, "hole_barrier_ev": 2.708, "insulator_gap_ev": 4.193, "density_g_cm3": 5.219, "optical_permittivity": 3.886}, "standard_errors_of_sampling": {"electron_barrier_ev": 0.091, "hole_barrier_ev": 0.085, "insulator_gap_ev": 0.093, "density_g_cm3": 0.042, "optical_permittivity": 0.027}, "standard_deviation_between_stacks_ev": 0.178, "with_the_glass_edges_from": {"r2scan": {"electron_barrier_ev": -0.861, "hole_barrier_ev": 1.59}, "hse06": {"electron_barrier_ev": -0.551, "hole_barrier_ev": 2.399}, "dielectric_dependent_pbe0_at_rest": {"electron_barrier_ev": -0.195, "hole_barrier_ev": 2.837}}, "partly_crystallised_but_counted_with_the_rest": {"stacks": "0 of 10", "cells_of_the_glass": "0 of 6"}, "definitions": "The barrier for holes is the channel's valence edge less the insulator's, and that for electrons is the insulator's conduction edge less the channel's. By our own rule, the glass's valence edge passes over one filled level for every 20 anions, which in oxides usually puts it 0.2 to 0.7 eV under the highest, and with nitrogen can put it further. Its conduction edge passes over up to as many empty levels that are spread over fewer than ten atoms.", "run_times": ["r²SCAN and HSE06 on the channel's crystal in our DFT code (8 atoms): 41 s on 16 vCPUs (AMD EPYC).", "melt, quench and vibrations of the glass with PET-MAD, 6 runs (121 atoms): 2,053 to 3,051 s each on 4 vCPUs (AMD EPYC).", "r²SCAN relaxation of the glass in our DFT code, 6 runs (121 atoms): 161 to 612 s each on 16 vCPUs (AMD EPYC).", "levels of the glass in our DFT code, once with HSE06 and twice with dielectric-dependent PBE0, 6 runs (121 atoms): 383 to 697 s each on 16 vCPUs (AMD EPYC, Intel Xeon).", "melt and quench of the insulator on the channel with PET-MAD, 10 runs (254 atoms): 945 to 2,934 s each on 16 vCPUs (AMD EPYC, Intel Xeon).", "r²SCAN relaxation of the stack in our DFT code, 10 runs (254 atoms): 302 to 843 s each on 16 vCPUs (Intel Xeon)."]}